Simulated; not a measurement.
{"formula": "Li3NiCoMnO6", "space_group": "C2", "property": "magnetic order and moments", "units": {"net spin moment": "μB per formula unit", "spin moment of Ni": "μB", "spin moment of Mn": "μB"}, "notes": ["An atom's calculated moment is the spin within a sphere whose radius is about 0.4 of its shortest bond. That isn't what is measured: in an ionic crystal it leaves out part of the ion's spin, a tenth in one test. So no difference from a measured moment is worked out.", "A ground state's magnetic order is among collinear orders.", "A ground state's net spin moment is of the spins alone.", "A ground state's spin moment of Ni is of the spin within an atomic sphere.", "A ground state's spin moment of Mn is of the spin within an atomic sphere.", "A hybrid's magnetic order is among a few collinear orders from r²SCAN's search.", "The starting structure is a calculated one from the Materials Project, with 12 atoms in the primitive cell.", "The real crystal has Ni, Co and Mn mixed on one site. This is an ordered model of it.", "Each ground state has the lowest of a few collinear magnetic orders, which needn't be the real crystal's.", "A method without structure_from relaxed the crystal itself. Its time sums all of its runs on this crystal, with any search of magnetic orders. A method with structure_from starts from that ground state, whose runs its time leaves out, and so does one with relaxed_again_from, which then relaxes the crystal by its own method. Runs on elements and free atoms, which many crystals share, are mostly left out too. Machines differ, so like runs' times can differ severalfold. K-points are counted before symmetry."], "caution": "Some of these results are doubtful; see the notes after them.", "calculated": {"the local density approximation": [{"method": "LDA", "program": "our DFT code", "qualified_as": {"net spin moment": "in its own antiferromagnetic order"}, "values": {"magnetic order": "antiferromagnetic", "net spin moment": 0.0, "spin moment of Ni": 1.38, "spin moment of Mn": 2.25}, "vCPU_hours": 2.1, "longest_run": "Our DFT code, LDA single point with band energies (24 atoms, 256 k-points, bands at 379 k-points, spin-polarised): 61 s on 16 vCPUs (AMD EPYC)"}], "GGAs": [{"method": "AM05", "program": "VASP 6.6.1", "qualified_as": {"magnetic order": "undecided", "net spin moment": "in its own antiferromagnetic order"}, "caution": "Some of these results are doubtful; see the notes after them.", "values": {"magnetic order": "antiferromagnetic", "net spin moment": 0.0, "spin moment of Ni": 1.44, "spin moment of Mn": 2.38}}, {"method": "BLYP", "program": "our DFT code", "qualified_as": {"magnetic order": "undecided", "net spin moment": "in its own antiferromagnetic order"}, "values": {"magnetic order": "antiferromagnetic", "net spin moment": 0.0, "spin moment of Ni": 1.45, "spin moment of Mn": 2.44}, "vCPU_hours": 1.6, "longest_run": "Our DFT code, BLYP single point (12 atoms, 180 k-points, spin-polarised, light settings): 54 s on 4 vCPUs (Intel Xeon)"}, {"method": "PBE", "program": "our DFT code", "qualified_as": {"net spin moment": "in its own antiferromagnetic order"}, "values": {"magnetic order": "antiferromagnetic", "net spin moment": 0.0, "spin moment of Ni": 1.49, "spin moment of Mn": 2.43}, "vCPU_hours": 2.4, "longest_run": "Our DFT code, PBE single point with band energies (24 atoms, 256 k-points, bands at 362 k-points, spin-polarised): 96 s on 16 vCPUs (AMD EPYC)"}, {"method": "PBEsol", "program": "our DFT code", "qualified_as": {"net spin moment": "in its own antiferromagnetic order"}, "values": {"magnetic order": "antiferromagnetic", "net spin moment": 0.0, "spin moment of Ni": 1.45, "spin moment of Mn": 2.37}, "vCPU_hours": 2.0, "longest_run": "Our DFT code, PBEsol single point with band energies (24 atoms, 256 k-points, bands at 324 k-points, spin-polarised): 65 s on 16 vCPUs (AMD EPYC)"}, {"method": "revPBE", "program": "our DFT code", "qualified_as": {"net spin moment": "in its own antiferromagnetic order"}, "caution": "Some of these results are doubtful; see the notes after them.", "values": {"magnetic order": "antiferromagnetic", "net spin moment": 0.0, "spin moment of Ni": 1.5, "spin moment of Mn": 2.48}, "vCPU_hours": 1.6, "longest_run": "Our DFT code, revPBE single point (24 atoms, 75 k-points, spin-polarised, light settings): 62 s on 4 vCPUs (Intel Xeon)"}, {"method": "RPBE", "program": "our DFT code", "qualified_as": {"net spin moment": "in its own antiferromagnetic order"}, "caution": "Some of these results are doubtful; see the notes after them.", "values": {"magnetic order": "antiferromagnetic", "net spin moment": 0.0, "spin moment of Ni": 1.51, "spin moment of Mn": 2.5}, "vCPU_hours": 1.6, "longest_run": "Our DFT code, RPBE single point with band energies (24 atoms, 180 k-points, bands at 200 k-points, spin-polarised): 55 s on 16 vCPUs (AMD EPYC)"}], "GGAs with dispersion forces": [{"method": "BEEF-vdW", "program": "VASP 6.6.1", "qualified_as": {"magnetic order": "undecided", "net spin moment": "in its own antiferromagnetic order"}, "values": {"magnetic order": "antiferromagnetic", "net spin moment": 0.0, "spin moment of Ni": 1.52, "spin moment of Mn": 2.53}}, {"method": "optB86b-vdW", "program": "VASP 6.6.1", "qualified_as": {"magnetic order": "undecided"}, "caution": "Some of these results are doubtful; see the notes after them.", "values": {"magnetic order": "ferrimagnetic", "net spin moment": 1.0, "spin moment of Ni": 1.42, "spin moment of Mn": 2.42}}, {"method": "optB88-vdW", "program": "VASP 6.6.1", "qualified_as": {"magnetic order": "undecided"}, "caution": "Some of these results are doubtful; see the notes after them.", "values": {"magnetic order": "ferrimagnetic", "net spin moment": 1.0, "spin moment of Ni": 1.43, "spin moment of Mn": 2.42}}, {"method": "PBE+D3", "program": "our DFT code", "qualified_as": {"net spin moment": "in its own antiferromagnetic order"}, "values": {"magnetic order": "antiferromagnetic", "net spin moment": 0.0, "spin moment of Ni": 1.48, "spin moment of Mn": 2.4}, "vCPU_hours": 1.9, "longest_run": "Our DFT code, PBE+D3 single point with band energies (24 atoms, 256 k-points, bands at 324 k-points, spin-polarised): 70 s on 16 vCPUs (AMD EPYC)"}, {"method": "rev-vdW-DF2", "program": "VASP 6.6.1", "qualified_as": {"magnetic order": "undecided"}, "caution": "Some of these results are doubtful; see the notes after them.", "values": {"magnetic order": "ferrimagnetic", "net spin moment": 1.0, "spin moment of Ni": 1.42, "spin moment of Mn": 2.41}}, {"method": "revPBE+D3", "program": "our DFT code", "qualified_as": {"net spin moment": "in its own antiferromagnetic order"}, "values": {"magnetic order": "antiferromagnetic", "net spin moment": 0.0, "spin moment of Ni": 1.49, "spin moment of Mn": 2.42}, "vCPU_hours": 2.1, "longest_run": "Our DFT code, revPBE+D3 single point with band energies (24 atoms, 256 k-points, bands at 324 k-points, spin-polarised): 85 s on 16 vCPUs (AMD EPYC)"}, {"method": "rVV10", "program": "VASP 6.6.1", "qualified_as": {"magnetic order": "undecided"}, "caution": "Some of these results are doubtful; see the notes after them.", "values": {"magnetic order": "ferrimagnetic", "net spin moment": 1.0, "spin moment of Ni": 1.45, "spin moment of Mn": 2.4}}, {"method": "vdW-DF-cx", "program": "VASP 6.6.1", "qualified_as": {"magnetic order": "undecided"}, "values": {"magnetic order": "ferrimagnetic", "net spin moment": 1.0, "spin moment of Ni": 1.41, "spin moment of Mn": 2.41}}, {"method": "vdW-DF2", "program": "VASP 6.6.1", "qualified_as": {"magnetic order": "undecided"}, "values": {"magnetic order": "ferrimagnetic", "net spin moment": 1.0, "spin moment of Ni": 1.47, "spin moment of Mn": 2.44}}, {"method": "vdW-DF3-opt2", "program": "VASP 6.6.1", "qualified_as": {"magnetic order": "undecided"}, "caution": "Some of these results are doubtful; see the notes after them.", "values": {"magnetic order": "ferrimagnetic", "net spin moment": 1.0, "spin moment of Ni": 1.41, "spin moment of Mn": 2.4}}], "meta-GGAs": [{"method": "LAK", "program": "VASP 6.6.1", "qualified_as": {"magnetic order": "undecided"}, "caution": "Some of these results are doubtful; see the notes after them.", "values": {"magnetic order": "ferrimagnetic", "net spin moment": 1.0, "spin moment of Ni": 1.65, "spin moment of Mn": 2.64}}, {"method": "MS2", "program": "VASP 6.6.1", "qualified_as": {"magnetic order": "undecided"}, "values": {"magnetic order": "ferrimagnetic", "net spin moment": 1.0, "spin moment of Ni": 1.56, "spin moment of Mn": 2.39}}, {"method": "r²SCAN", "program": "our DFT code", "qualified_as": {"net spin moment": "in its own antiferromagnetic order"}, "caution": "Some of these results are doubtful; see the notes after them.", "values": {"magnetic order": "antiferromagnetic", "net spin moment": 0.0, "spin moment of Ni": 1.6, "spin moment of Mn": 2.54}, "vCPU_hours": 3.3, "longest_run": "Our DFT code, r²SCAN relaxation (12 atoms, 192 k-points, spin-polarised, 9 steps): 43 s on 16 vCPUs (Intel Xeon)"}, {"method": "r²SCAN+D3", "program": "our DFT code", "qualified_as": {"net spin moment": "in its own antiferromagnetic order"}, "caution": "Some of these results are doubtful; see the notes after them.", "values": {"magnetic order": "antiferromagnetic", "net spin moment": 0.0, "spin moment of Ni": 1.6, "spin moment of Mn": 2.53}, "vCPU_hours": 3.5, "longest_run": "Our DFT code, r²SCAN+D3 single point (24 atoms, 72 k-points, spin-polarised, light settings): 48 s on 16 vCPUs (Intel Xeon)"}, {"method": "r²SCAN+D4", "program": "our DFT code", "qualified_as": {"net spin moment": "in its own antiferromagnetic order"}, "caution": "Some of these results are doubtful; see the notes after them.", "values": {"magnetic order": "antiferromagnetic", "net spin moment": 0.0, "spin moment of Ni": 1.6, "spin moment of Mn": 2.54}, "vCPU_hours": 3.5, "longest_run": "Our DFT code, r²SCAN+D4 single point with band energies (24 atoms, 224 k-points, bands at 10 k-points, spin-polarised): 72 s on 16 vCPUs (Intel Xeon)"}, {"method": "r²SCAN+rVV10", "program": "our DFT code", "qualified_as": {"net spin moment": "in its own antiferromagnetic order"}, "caution": "Some of these results are doubtful; see the notes after them.", "values": {"magnetic order": "antiferromagnetic", "net spin moment": 0.0, "spin moment of Ni": 1.6, "spin moment of Mn": 2.53}, "vCPU_hours": 3.8, "longest_run": "Our DFT code, r²SCAN+rVV10 single point (24 atoms, 245 k-points, spin-polarised): 55 s on 16 vCPUs (Intel Xeon)"}], "functionals with a Hubbard U": [{"method": "PBE+U", "program": "our DFT code", "qualified_as": {"net spin moment": "in its own antiferromagnetic order"}, "values": {"magnetic order": "antiferromagnetic", "net spin moment": 0.0, "spin moment of Ni": 1.67, "spin moment of Mn": 2.79}, "vCPU_hours": 2.0, "longest_run": "Our DFT code, PBE+U search for the lowest filling of the orbitals (12 atoms, 3×3×3 k-mesh, spin-polarised, light settings): 2.9 min on 4 vCPUs (AMD EPYC)"}, {"method": "r²SCAN+U", "program": "our DFT code", "qualified_as": {"net spin moment": "in its own antiferromagnetic order"}, "values": {"magnetic order": "antiferromagnetic", "net spin moment": 0.0, "spin moment of Ni": 1.67, "spin moment of Mn": 2.66}, "vCPU_hours": 2.9, "longest_run": "Our DFT code, r²SCAN+U search for the lowest filling of the orbitals (12 atoms, 3×3×3 k-mesh, spin-polarised, light settings): 3.6 min on 4 vCPUs (AMD EPYC)"}], "hybrid functionals": [{"method": "B3LYP", "program": "our DFT code", "qualified_as": {"net spin moment": "in its own antiferromagnetic order"}, "values": {"magnetic order": "antiferromagnetic", "net spin moment": 0.0, "spin moment of Ni": 1.65, "spin moment of Mn": 2.61}, "vCPU_hours": 6.5, "longest_run": "Our DFT code, B3LYP single point (24 atoms, 32 k-points, spin-polarised): 2.6 min on 16 vCPUs (AMD EPYC)"}, {"method": "HSE06", "program": "our DFT code", "qualified_as": {"net spin moment": "in its own antiferromagnetic order"}, "values": {"magnetic order": "antiferromagnetic", "net spin moment": 0.0, "spin moment of Ni": 1.68, "spin moment of Mn": 2.64}, "vCPU_hours": 7.3, "longest_run": "Our DFT code, HSE06 single point (24 atoms, 32 k-points, spin-polarised): 5.2 min on 16 vCPUs (AMD EPYC)"}, {"method": "HSE06+D3", "program": "our DFT code", "qualified_as": {"net spin moment": "in its own antiferromagnetic order"}, "values": {"magnetic order": "antiferromagnetic", "net spin moment": 0.0, "spin moment of Ni": 1.67, "spin moment of Mn": 2.62}, "vCPU_hours": 7.3, "longest_run": "Our DFT code, HSE06+D3 single point (24 atoms, 32 k-points, spin-polarised): 3.6 min on 16 vCPUs (AMD EPYC)"}, {"method": "HSEsol", "program": "our DFT code", "qualified_as": {"net spin moment": "in its own antiferromagnetic order"}, "values": {"magnetic order": "antiferromagnetic", "net spin moment": 0.0, "spin moment of Ni": 1.66, "spin moment of Mn": 2.6}, "vCPU_hours": 14, "longest_run": "Our DFT code, HSEsol relaxation (24 atoms, 32 k-points, spin-polarised, 5 steps): 12 min on 16 vCPUs (AMD EPYC)"}, {"method": "PBE0", "program": "our DFT code", "qualified_as": {"net spin moment": "in its own antiferromagnetic order"}, "values": {"magnetic order": "antiferromagnetic", "net spin moment": 0.0, "spin moment of Ni": 1.68, "spin moment of Mn": 2.64}, "vCPU_hours": 7.8, "longest_run": "Our DFT code, PBE0 single point (24 atoms, 32 k-points, spin-polarised): 4.0 min on 16 vCPUs (AMD EPYC)"}, {"method": "r²SCAN0", "program": "our DFT code", "qualified_as": {"net spin moment": "in its own antiferromagnetic order"}, "values": {"magnetic order": "antiferromagnetic", "net spin moment": 0.0, "spin moment of Ni": 1.72, "spin moment of Mn": 2.67}, "vCPU_hours": 10, "longest_run": "Our DFT code, r²SCAN0 single point (24 atoms, 32 k-points, spin-polarised): 6.7 min on 16 vCPUs (AMD EPYC)"}, {"method": "r²SCANh", "program": "our DFT code", "qualified_as": {"net spin moment": "in its own antiferromagnetic order"}, "values": {"magnetic order": "antiferromagnetic", "net spin moment": 0.0, "spin moment of Ni": 1.66, "spin moment of Mn": 2.6}, "vCPU_hours": 9.1, "longest_run": "Our DFT code, r²SCANh single point (24 atoms, 32 k-points, spin-polarised): 7.4 min on 16 vCPUs (AMD EPYC)"}]}, "without_a_value": [{"methods": ["SCAN in VASP"], "why": "Our set-up doesn't run it."}, {"methods": ["revTPSS in VASP"], "why": "Our set-up doesn't run it."}, {"methods": ["r²SCAN-L in VASP"], "why": "Our set-up doesn't run it."}, {"methods": ["OFR2 in VASP"], "why": "Our set-up doesn't run it."}], "notes_on_the_results": {"notes": ["The ground states with a U are in r²SCAN+U (U = 2.4 eV on Ni, 2.3 eV on Co and 1.7 eV on Mn) and PBE+U (U = 6.2 eV on Ni, 3.32 eV on Co and 3.9 eV on Mn)."], "notes_on_several_methods": [{"methods": ["AM05", "revPBE", "RPBE", "optB86b-vdW", "optB88-vdW", "rev-vdW-DF2", "rVV10", "vdW-DF3-opt2", "LAK", "r²SCAN", "r²SCAN+D3", "r²SCAN+D4", "r²SCAN+rVV10"], "note": "The order that is lowest in the list has no final run to set against this one, so the pattern of the opposed spins is in doubt."}, {"methods": ["B3LYP", "HSE06", "HSE06+D3", "HSEsol", "PBE0", "r²SCAN0", "r²SCANh"], "note": "Elemental Ni's magnetic order and energy are in doubt, since its d orbitals have several states."}]}}